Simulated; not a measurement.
{"formula": "Mg2Cu", "space_group": "Fddd", "property": "a structure, formation energy and energy above competing phases from up to four learned potentials", "method": {"name": "a look by learned potentials, starting from the crystal as relaxed in r²SCAN", "program": "UPET 0.3.1; MACE 0.3.16; ASE 3.30", "run_in": "the learned potential PET-MAD", "as_run": ["Learned potentials relaxed the crystal again, with its symmetry kept, so the structure and all values here come from their relaxations and not from DFT's. They give no moments and no gap. This is PET-MAD's structure."], "in_general": "Up to four learned potentials, and not DFT, relax the crystal, its elements and its likeliest competing phases: PET-MAD 1.6 and PET-OMATPES, which learned r²SCAN, and PET-OMat and MACE-MPA-0, which learned PBE. The first that suits it gives the values. None has dispersion or tells magnetic orders apart. For nine in ten dense, nonmagnetic crystals, volume was within 1% of r²SCAN's, and energy above competing phases within 25 meV per atom. ASE relaxes each structure, and our own scripts compare their energies. A gas is taken as a solid, with a fixed correction to r²SCAN's gas in the potentials that learned that functional."}, "notes": ["potential | learned from | space group | volume (Å³ per atom) | formation energy (eV per atom) | height above the lowest mixture (meV per atom) | height above the formula's lowest other listed structure (meV per atom)", "Fixed settings of the potentials' relaxations of a crystal and its competing phases, unless a run says otherwise: BFGS moves the atoms and the cell together, in steps of up to 0.15 Å, until the forces are under 0.003 eV/Å or ten energies in a row lie within 0.04 meV per atom. It stops after 300 steps, or fewer in a cell of over 20 atoms, and has then settled only if its energy moved by under 2 meV per atom in the last fifth of those steps."], "structure": {"origin_choice": 2, "cell": {"a": 5.221, "b": 8.96, "c": 18.2}, "sites": [["Mg", "16f", 0.125, 0.2909, 0.125], ["Mg", "16g", 0.125, 0.125, 0.5413], ["Cu", "16g", 0.125, 0.125, 0.2515]], "relaxed_in": "r²SCAN", "starting_structure": "a measured one from the Crystallography Open Database"}, "values": {"volume_in_a_learned_potential_at_its_own_relaxed_structure_in_Å³_per_atom": 17.74, "formation_energy_in_a_learned_potential_at_its_own_relaxed_structures_in_eV_per_atom": -0.097, "energy_above_competing_phases_in_a_learned_potential_at_its_own_relaxed_structures_in_meV_per_atom": -27}, "notes_on_the_results": {"notes": ["Learned potentials relaxed the crystal again, with its symmetry kept, so the structure and all values here come from their relaxations and not from DFT's. They give no moments and no gap. This is PET-MAD's structure.", "Relaxed Mg₂Cu: space group Fddd, 12 atoms in the primitive cell, 17.74 Å³ per atom, 3.50 g/cm³", "{\"group\": \"Fddd\", \"origin\": 2, \"cell\": {\"a\": 5.225, \"b\": 8.977, \"c\": 18.158}, \"sites\": [[\"Mg\", \"16f\", 0.125, 0.2908, 0.125], [\"Mg\", \"16g\", 0.125, 0.125, 0.5411], [\"Cu\", \"16g\", 0.125, 0.125, 0.2511]]}", "Neighbours: Mg1 has 4 Cu (2 at 2.71 and 2 at 2.73 Å) and 11 Mg (1 at 2.98, 2 at 3.02 and 8 at 3.37 Å). Mg2 has 4 Cu (2 at 2.70 and 2 at 2.72 Å) and 11 Mg (2 at 2.99, 1 at 3.05 and 8 at 3.37 Å). Cu has 2 Cu at 2.60 Å and 8 Mg at 2.70 to 2.73 Å.", "PET-MAD | r²SCAN | Fddd | 17.74 | −0.097 | −27 | −3", "PET-OMATPES | r²SCAN | Fddd | 17.70 | −0.094 | −25 | −5", "PET-OMat | PBE | Fddd | 18.02 | −0.114 | −40 | −5", "MACE-MPA-0 | PBE | Fddd | 18.27 | −0.108 | −34 | −6", "Each potential's energies are on its own scale. It relaxed the elements too, and the listed phases that were likeliest to compete: 13 compounds of other formulas and 2 other structures of this formula. In PET-MAD the energy above these competing phases is −27 meV per atom, which is the height above the mixture. The crystal lies within 5 meV per atom of the lowest other listed structure in that potential, which counts as a tie.", "In PET-MAD and PET-OMATPES, the lowest mixture is 50% elemental Mg (space group P6_3/mmc) and 50% MgCu₂ (from the Materials Project, space group Fd-3m), by atoms. In PET-OMat, it is 62% Mg₆Cu₇ (from Alexandria, space group R-3m) and 38% elemental Mg (space group P6_3/mmc), by atoms. In MACE-MPA-0, it is 80% Mg₃Cu (structure by analogy, space group P6_3cm) and 20% MgCu₂ (from the Materials Project, space group Fd-3m), by atoms. In each potential, the formula's lowest other listed structure is Mg₂Cu (from the Materials Project, space group I4/mcm).", "Relaxing the crystal took 11 steps in PET-MAD, 8 steps in PET-OMATPES (from PET-MAD's result), 12 steps in PET-OMat and 12 steps in MACE-MPA-0."]}, "run_times": {"this_calculation": ["The learned potentials MACE-MPA-0, PET-MAD, PET-OMat and PET-OMATPES, relaxation in each, 20 runs: from 16 s (12 atoms) to 34 s (24 atoms) on 4 vCPUs (AMD EPYC), summing to 9.2 min."]}}